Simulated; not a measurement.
{"formula": "Ca2Ge", "space_group": "Pnma", "property": "the gap in a hybrid whose share of exact exchange follows the crystal's screening", "method": {"name": "a dielectric-dependent hybrid, starting from the crystal as relaxed in r²SCAN", "program": "dft", "run_in": "DD-r²SCANH with spin–orbit coupling", "in_general": "DD-r²SCANH is r²SCAN with a share 1/ε∞ of exact exchange at every range. Elements beyond Ni bring spin–orbit coupling, except beside some lanthanides. Zero-point motion, narrowing wide gaps by up to 1 eV, is omitted. Allowing for both, over 39 solids (Riemelmoser et al., 2026, Nat. Commun. 17, 8323) its mean error was 0.1 eV for gaps under 4.5 eV and 0.4 above. HSE06 rivals it only below 2 eV. The DFT code gives the permittivity and the levels, and our own scripts find the band edges among them.", "caveats": ["This hybrid has no fitted number, but its authors chose r²SCAN as its base by agreement with measured band gaps, and this crystal may have been among those compared.", "This is the usual orthorhombic Ca₂Ge. A hexagonal structure has also been reported, whose bonds are implausible."]}, "notes": ["The DFT code calculated the crystal as relaxed in r²SCAN, with no atom moved, in the dielectric-dependent hybrid DD-r²SCANH, which here is r²SCAN with 7.8% exact exchange at every range."], "values": {"band_gap_by_DD-r²SCANH_in_eV": 0.87, "excess_of_the_least_direct_gap_over_the_band_gap_by_DD-r²SCANH_in_eV": 0, "electronic_permittivity_by_r²SCAN": 12.8}, "structure": {"cell": {"a": 7.654, "b": 4.832, "c": 9.015}, "sites": [["Ca", "4c", 0.0188, 0.25, 0.1768], ["Ca", "4c", 0.1531, 0.25, 0.5757], ["Ge", "4c", 0.2536, 0.25, 0.8966]], "relaxed_in": "r²SCAN", "starting_structure": "a calculated one from the Materials Project"}, "notes_on_the_results": {"notes": ["That share is the inverse of the electronic permittivity, which by perturbation theory in r²SCAN is 12.8, the mean of the principal values 12.2, 12.6 and 13.6.", "Band gap in DD-r²SCANH, with spin–orbit coupling: 0.87 eV, direct, at Γ. Without the coupling the band gap is 0.88 eV. The change that the coupling makes was found on a coarser k-mesh."]}, "run_times": {"this_calculation": ["r²SCAN DFPT permittivity and Born charges with their ground state (12 atoms, 120 k-points, further k-points of its own for the field's response): 92 s on 16 vCPUs (Intel Xeon).", "r²SCAN-based global hybrid single point, 2 runs (12 atoms): 21 s (18 k-points) and 52 s (54 k-points) on 16 vCPUs (AMD EPYC).", "r²SCAN-based global hybrid single point with band energies, 2 runs (12 atoms): 42 s (18 k-points, bands at 5 k-points) and 3.3 min (54 k-points, bands at 6 k-points) on 16 vCPUs (AMD EPYC).", "r²SCAN+SOC single point with band energies (12 atoms, 54 k-points, with a search for the band edges over many further k-points): 21 s on 16 vCPUs (Intel Xeon).", "r²SCAN-based global hybrid+SOC single point (12 atoms, 18 k-points): 3.2 min on 16 vCPUs (AMD EPYC).", "Together these used 2.8 vCPU-hours."]}}